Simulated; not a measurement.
{"formula": "LiAsF6·3H2O", "space_group": "P6_3mc", "property": "second-order optical susceptibility", "method": {"name": "r²SCAN perturbation theory to third order, for the electrons at low frequency with the ions held, on the structure from r²SCAN+rVV10", "program": "The DFT code, with our own scripts for the figures over directions", "known_error": "In our tests on 17 crystals with gaps over 1.5 eV in r²SCAN, a main entry was typically 15% from the one measured with infrared light and at worst 3 times it, in NaNO₂, and small entries were far rougher."}, "notes": ["The response has local fields but no excitons, and keeps r²SCAN's own gap, which is about 4.8 eV on its k-mesh, though a mesh can miss the band edges.", "d is half of χ⁽²⁾, in Voigt's notation with x along a and z along c. Symmetry, and Kleinman's at low frequency, gives the entries that aren't listed, and all change sign in the inverted crystal.", "A powder's d is Kurtz and Perry's root mean square over orientations, which ignores phase matching. The largest d is a size, without its sign.", "Miller's ratio is the powder's d over the cube of the mean linear susceptibility.", "The groups that contain hydrogen are held in one orientation here. In a real crystal such groups often turn or are disordered, which can average their share of the effect away.", "The remaining notes are on the crystal's structure and ground state.", "The gap in r²SCAN+rVV10 is typically 20 to 30% too narrow, by our tests."], "values": {"powder_d_pm_per_V": 0.32, "largest_d_with_pump_and_harmonic_polarised_alike_pm_per_V": 0.52, "light_polarised_for_that_d": "along c", "d_pm_per_V": {"d33": -0.52, "d31": -0.18}, "refractive_indices_for_light_polarised": {"across c": 1.427, "along c": 1.403}, "miller_ratio_pm_per_V": 0.307}, "structure": {"cell": {"a": 8.269, "c": 5.285}, "sites": [["Li", "2a", 0, 0, -0.0043], ["H", "12d", 0.0597, 0.3049, 0.2399], ["As", "2b", "1/3", "2/3", 0.8844], ["O", "6c", 0.1115, 0.8885, 0.2461], ["F", "6c", 0.2338, 0.7662, 0.6971], ["F", "6c", 0.4328, 0.5672, 0.076]], "relaxed_in": "r²SCAN+rVV10", "starting_structure": "a calculated one from the Materials Project"}, "ground_state": {"method": "r²SCAN+rVV10", "program": "dft", "energy_above_hull_meV_per_atom": 0, "magnetic_order": "none"}, "run_times": {"this_property": ["r²SCAN DFPT Raman tensors and χ⁽²⁾ with their ground state (34 atoms, 12 k-points, 36-point k-mesh for the density and further k-points of its own for the field's response): 2.1 min on 16 vCPUs (Intel Xeon)."]}}